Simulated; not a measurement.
{"formula": "SiC", "space_group": "R3m", "property": "refractive index and optical absorption", "method": {"name": "r²SCAN by independent particles, moved to HSE06's gap, without excitons, local fields, phonons or spin–orbit coupling", "program": "dft", "known_error": "In our tests on 54 crystals with direct gaps over 1.2 eV, it missed the refractive index measured below the gap by 3% on average, while Abbe numbers were about a quarter too high, and absorption near the edge was often only half the measured."}, "notes": ["The onsets share the error of HSE06's gap. In our tests on 150 semiconductors to which it gave 1 to 4 eV, HSE06 missed the measured gap by 0.3 eV on average, and was up to about 1 eV too narrow in ionic ones.", "Coordinates of k are in the reciprocal axes of the conventional cell.", "The remaining notes are on the crystal's structure and ground state.", "A crystal with this formula and space group has been made, but this one began from another, predicted structure, and needn't have the same arrangement of atoms.", "The gap in r²SCAN is typically 20 to 30% too narrow, by our tests."], "values": {"refractive_index_at_long_wavelengths": 2.5, "electronic_permittivity": 6.24, "refractive_index_at_589_nm": 2.57, "refractive_index_at_589_nm_by_polarisation": {"across c": 2.55, "along c": 2.6}, "birefringence_at_long_wavelengths": 0.035, "birefringence_at_589_nm": 0.042, "abbe_number": 31, "onset_of_direct_absorption_at_1_per_μm_eV": 4.64, "onset_above_band_gap_eV": 1.77, "onset_of_direct_absorption_at_10_per_μm_eV": 5.38, "direct_absorption_at_589_nm_per_μm": 0, "efficiency_of_an_ideal_solar_cell_0.5_μm_thick_by_direct_absorption_percent": 0.0}, "measured": ["Measured on SiC (α): electronic permittivity 6.7 (from n squared).", "Measured on SiC (6H, P63mc): refractive index 2.6894 (at 498 nm).", "Measured on SiC (phase not stated): refractive index 2.648 (at 589 nm, in the basal plane).", "Measured on SiC (moissanite, P63mc): refractive index 2.654 (single crystal, at 755 nm, along c).", "Measured on SiC (α, wurtzite, P63mc): refractive index 2.65 (300 K).", "Measured on SiC (6-layer polytype, P63mc): refractive index 2.65 (at 589.3 nm, in the basal plane).", "Measured on SiC (α): refractive index 2.691 (at 589 nm, along c, mean for alpha-type).", "Measured on SiC (hexagonal, P63mc): refractive index 2.68 (single crystal, at 495.9 nm, 298 K).", "Measured on SiC (P63mc): refractive index 2.648 (at 546.1 nm, in the basal plane, minimum deviation).", "Measured on SiC (6H, P63mc): refractive index 2.68 (at 620 nm, along c, 293 K).", "Measured on SiC (hexagonal (synthetic moissanite), P63mc): size of the birefringence 0.043 (single crystal, at 589 nm).", "Measured on SiC (phase not stated): size of the birefringence 0.043 (single crystal, at 589 nm).", "Measured on SiC (6-layer polytype, P63mc): size of the birefringence 0.043 (at 589 nm, Thibault's sodium-light value)."], "structure": {"cell": {"a": 3.078, "c": 211.502}, "sites": [["Si", "3a", 0, 0, 0], ["Si", "3a", 0, 0, 0.0238], ["Si", "3a", 0, 0, 0.0476], ["Si", "3a", 0, 0, 0.0952], ["Si", "3a", 0, 0, 0.1191], ["Si", "3a", 0, 0, 0.1667], ["Si", "3a", 0, 0, 0.1905], ["Si", "3a", 0, 0, 0.2381], ["Si", "3a", 0, 0, 0.2619], ["Si", "3a", 0, 0, 0.3095], ["Si", "3a", 0, 0, 0.3452], ["Si", "3a", 0, 0, 0.3929], ["Si", "3a", 0, 0, 0.4167], ["Si", "3a", 0, 0, 0.4643], ["Si", "3a", 0, 0, 0.4881], ["Si", "3a", 0, 0, 0.5357], ["Si", "3a", 0, 0, 0.5595], ["Si", "3a", 0, 0, 0.6071], ["Si", "3a", 0, 0, 0.631], ["Si", "3a", 0, 0, 0.6548], ["Si", "3a", 0, 0, 0.7024], ["Si", "3a", 0, 0, 0.7381], ["Si", "3a", 0, 0, 0.7738], ["Si", "3a", 0, 0, 0.8095], ["Si", "3a", 0, 0, 0.8452], ["Si", "3a", 0, 0, 0.881], ["Si", "3a", 0, 0, 0.9167], ["Si", "3a", 0, 0, 0.9524], ["C", "3a", 0, 0, 0.0089], ["C", "3a", 0, 0, 0.0327], ["C", "3a", 0, 0, 0.0566], ["C", "3a", 0, 0, 0.1042], ["C", "3a", 0, 0, 0.128], ["C", "3a", 0, 0, 0.1756], ["C", "3a", 0, 0, 0.1994], ["C", "3a", 0, 0, 0.247], ["C", "3a", 0, 0, 0.2708], ["C", "3a", 0, 0, 0.3185], ["C", "3a", 0, 0, 0.3542], ["C", "3a", 0, 0, 0.4018], ["C", "3a", 0, 0, 0.4256], ["C", "3a", 0, 0, 0.4732], ["C", "3a", 0, 0, 0.497], ["C", "3a", 0, 0, 0.5446], ["C", "3a", 0, 0, 0.5685], ["C", "3a", 0, 0, 0.6161], ["C", "3a", 0, 0, 0.6399], ["C", "3a", 0, 0, 0.6637], ["C", "3a", 0, 0, 0.7114], ["C", "3a", 0, 0, 0.7471], ["C", "3a", 0, 0, 0.7828], ["C", "3a", 0, 0, 0.8185], ["C", "3a", 0, 0, 0.8542], ["C", "3a", 0, 0, 0.8899], ["C", "3a", 0, 0, 0.9256], ["C", "3a", 0, 0, 0.9613]], "relaxed_in": "r²SCAN", "starting_structure": "a calculated one from the Materials Project"}, "ground_state": {"method": "r²SCAN", "program": "dft", "energy_above_hull_meV_per_atom": 0, "magnetic_order": "none"}, "notes_on_the_results": {"notes": ["Every transition is moved up by 0.58 eV, which makes the least direct gap 4.08 eV, as in HSE06. The band gap in HSE06 is 2.87 eV, and without phonons nothing is absorbed between the two.", "The transition across r²SCAN's least direct gap, at the zone-boundary point k = (0, 0.5, 1), is forbidden or nearly so: its Kane energy 2|p|²/m is under 0.01 eV. The first transition at that point whose mean Kane energy is 1 eV or more lies 0.61 eV higher.", "Direct absorption that is under 1 per μm, but can still matter in a thick piece, begins at the least direct gap of 4.08 eV.", "The polarisations' onsets lie close together: their spread, from where one reaches 1 per μm to where all do, is 0.06 eV.", "Up to 11 eV, the mean ε₂, smoothed by 0.1 eV, has a peak of 17 at 8.1 eV.", "Sunlight (AM1.5G) offers 2.6 mA/cm² above the band gap of 2.87 eV, of which a film 500 nm thick on a mirror, with no reflection at its front, absorbs 0.0 by direct transitions. With only the radiative loss of a perfect absorber with that gap, a film's efficiency would be 0.0%. With so indirect a gap a real film also absorbs with a phonon's help, as silicon does, and could be far more efficient."]}, "run_times": {"this_property": ["HSE06 single point with band energies (56 atoms, 64 k-points, bands at 2 k-points): 3.6 min on 32 vCPUs (Intel Xeon).", "r²SCAN single point with independent-particle optics (56 atoms, 100 k-points, 250 bands, k·p interpolation between the k-points): 83 s on 16 vCPUs (Intel Xeon).", "r²SCAN single point with independent-particle optics (56 atoms, 100 k-points, 1 k-point for the optics, 86 empty bands): 66 s on 16 vCPUs (Intel Xeon).", "Together these used 2.6 vCPU-hours."]}}